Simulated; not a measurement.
{"formula": "Fr3MnBr5", "space_group": "I4/mcm", "property": "electric field gradients and quadrupole couplings", "method": {"name": "r²SCAN+U+rVV10 (U = 1.7 eV on Mn)", "program": "dft", "known_error": "In our tests on 74 crystals, none a known magnet or with a U, 83 quadrupole couplings lay typically 10% from the measured ones, but small ones can be far off, and in four salts with nearly degenerate d orbitals Fe's Mössbauer splittings were mostly 1.6 to 3 times too large."}, "notes": ["The gradients are for atoms at rest. Vzz is the tensor's principal value of largest size. A coupling is the size of eQVzz/h, for the isotope's tabulated quadrupole moment Q (Stone, IAEA, INDC(NDS)-0833, 2021). A site's number counts its element's sites in the structure's order.", "We haven't compared a gradient at Fr1 and Fr2 with measurement, so the known error doesn't cover it.", "The gradients are those of the magnetic state, whose order, uneven filling of the orbitals or slight distortion can give a site a gradient or an asymmetry that the structure's symmetry forbids. Where it makes a site's atoms differ, the largest is given. An NQR line leaves out the hyperfine field of that order, which would split it.", "The values leave out spin–orbit coupling.", "The remaining notes are on the crystal's structure and ground state.", "Nearly all the compounds of Fr from which the hull is built are copies of like elements' compounds, so a missing competing phase is likelier than usual.", "In our tests on five chlorides and bromides, the gap in r²SCAN with a U was up to 1.5 eV too narrow.", "With spin–orbit coupling a gap in r²SCAN+U+rVV10 is usually too narrow, so it needn't be nearer the real one than the gap without.", "r²SCAN+U+rVV10 can choose the wrong magnetic order, or give one to a crystal that really has none."], "caution": "The crystal's structure or ground state is in some doubt; see the notes after the results.", "values": {"sites": {"Fr1": {"Vzz_1e21_V_per_m2": -5.47, "asymmetry": 0.0}, "Fr2": {"Vzz_1e21_V_per_m2": -14.8, "asymmetry": 0.19}, "Mn": {"Vzz_1e21_V_per_m2": -0.41, "asymmetry": 0.0, "isotope": "55Mn", "quadrupole_coupling_size_MHz": 3.24, "highest_NQR_line_MHz": 0.972}, "Br1": {"Vzz_1e21_V_per_m2": 1.24, "asymmetry": 0.0, "Vzz_axis": "along c (towards a neighbouring Fr)", "isotope": "79Br", "quadrupole_coupling_size_MHz": 9.24, "highest_NQR_line_MHz": 4.62}, "Br2": {"Vzz_1e21_V_per_m2": 13.9, "asymmetry": 0.06, "Vzz_axis": "towards a neighbouring Mn", "isotope": "79Br", "quadrupole_coupling_size_MHz": 104, "highest_NQR_line_MHz": 51.9}}}, "structure": {"cell": {"a": 9.636, "c": 15.607}, "sites": [["Fr", "4a", 0, 0, 0.25], ["Fr", "8h", 0.1563, 0.6563, 0], ["Mn", "4b", 0, 0.5, 0.25], ["Br", "4c", 0, 0, 0], ["Br", "16l", 0.1483, 0.6483, 0.3442]], "relaxed_in": "r²SCAN+U+rVV10 (U = 1.7 eV on Mn)", "starting_structure": "a guess, made by putting other elements into another crystal's structure, with its cell estimated from like compounds, by learned potentials and a fit to DFT's volumes"}, "ground_state": {"method": "r²SCAN+U+rVV10", "program": "dft", "energy_above_hull_meV_per_atom": 16, "magnetic_order": "ferromagnetic", "kind_of_order_is_decided_in_this_method": false}, "notes_on_the_results": {"notes": ["By Löwdin's projections, Br1's p orbital along the axis of Vzz holds 1.94 electrons, and the two across it 1.93 each on average; Br2's p orbital along the axis of Vzz holds 1.82 electrons, and the two across it 1.94 each on average. These counts move charge from anions to cations, so they compare only between sites with like neighbours, and to about 0.03 electron. In our tests an imbalance of under 0.2 electron followed the gradient poorly.", "The remaining notes are on the crystal's structure and ground state.", "The magnetic order is undecided, since the lowest states are too close to rank with confidence.", "The gap depends on the order: in r²SCAN+U+rVV10 and on the same k-points, another state, with opposed spins and no net moment, has a gap that is 0.16 eV wider."]}, "run_times": {"this_property": ["r²SCAN+U+rVV10 single point with electric field gradients (18 atoms, 75 k-points, spin-polarised): 48 s on 16 vCPUs (Intel Xeon).", "r²SCAN+U+rVV10 single point (18 atoms, 75 k-points, spin-polarised): 63 s on 16 vCPUs (Intel Xeon).", "Together these used 30 vCPU-minutes."]}}